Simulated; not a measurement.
{"formula": "GeSe2", "space_group": "I-42d", "property": "a dopant's or impurity's charge states, levels and formation energy", "of": {"defect": "Y on Ge's site"}, "series": ["Guests on Ge's site in GeSe2 (I-42d)", "Y on Ge's site in different crystals"], "results": {"r²SCAN+rVV10": {"method": {"name": "r²SCAN+rVV10 supercell at one k-point, searched from several starting structures in PBEsol, corrected for its size, and set against HSE06's band edges, with the energies of the states that are stable or nearly so from a larger supercell of 96 atoms", "program": "VASP 6.6.1 for the supercells and the alignment of the band edges, and our DFT code for the host's permittivities, gap in HSE06 and competing phases, with our own scripts for the search, the relaxations and the size correction", "known_error": "As it's run here, 23 levels of single acceptors were 0.20 eV from measured ones on average, or 48% of their mean depth, and mostly too deep. It gave no value for 1 more, which may be the harder ones. The tests of the method as it's run here weren't blind: the calculation, and our rules for which values count, were refined after results on those cases had been seen, though nothing was fitted to them. With earlier builds and no larger supercell, a blind test missed our pass mark on 15 acceptors, whose depths were 0.20 eV from measured ones on average (75% of the mean depth), and mostly too large. Formation energies were checked only for 8 interstitial 3d metals in Si, and were 0.43 eV (16%) from measured ones on average, and mostly too low.", "formation_energies": "They are VASP's, all lowered by 0.01 eV, which is our DFT code's difference from it on single points at a charge of −1, each with its own elements. That is because VASP's PAW files here are lighter."}, "values": {"host_band_gap_in_HSE06_eV": 2.38, "stable_charges": [1, -1], "further_charges_may_be_stable": true, "transition_levels": [{"charges": "+1/-1", "above_valence_band_eV": 0.58, "below_conduction_band_eV": 1.8}], "formation_energy_with_fermi_level_at_valence_band_top_eV": {"+1": 1.83, "-1": 2.99}, "formation_energy_with_fermi_level_in_mid_gap_eV": 1.8, "growth_for_these_energies": {"favours_the_defect": "most", "chemical_potentials_from_elements_at_0_K_eV": {"Y": -5.57, "Ge": -0.9}, "in_equilibrium_with": ["elemental Se", "solid Y₈Se₁₅ (structure by analogy)"]}}, "bader_charges": {"method": "Bader's partition of r²SCAN+rVV10's density in our DFT code, on VASP's structures and spins, in units of e. They are usually much smaller than formal charges.", "by_the_cell's_charge": {"+1": {"guest": 1.93, "atom_that_it_replaces": 1.01, "nearest_neighbours": [{"element": "Se", "count": 6, "mean_charge": -0.58, "in_the_perfect_crystal": -0.5}]}, "−1": {"guest": 1.9, "atom_that_it_replaces": 1.01, "nearest_neighbours": [{"element": "Se", "count": 4, "mean_charge": -0.81, "in_the_perfect_crystal": -0.5}]}}}, "second_code": {"method": "Our DFT code repeated the stable states in r²SCAN+rVV10 as single points on VASP's structures and spins, with its own PAW files and its own energies of the elements. It then searched each for a lower electronic state, with the spin free and the atoms held. The structures, the band edges, any change in a larger supercell and any hydrogen-like estimate are taken from the first calculation, so those aren't checked.", "levels_above_valence_band": {"(+1/−1)": {"VASP_eV": 0.58, "dft_eV": 0.58, "difference_as_percent_of_the_gap": 0.1}}, "formation_energy_from_the_elements_in_mid_gap": {"VASP_eV": -2.86, "dft_eV": -2.87, "difference_as_percent": -0.5}, "search_by_charge": {"+1": "It found no state more than 0.05 eV lower.", "−1": "It found no state more than 0.05 eV lower."}}}, "HSE06": {"method": {"name": "HSE06 supercell at one k-point, with the atoms relaxed from where r²SCAN+rVV10 left them after a search in PBEsol, and corrected for its size, with r²SCAN+rVV10's changes of energy in a larger supercell of 96 atoms", "program": "Our DFT code, after the semilocal runs in VASP 6.6.1, with our own scripts for the search, the relaxations and the size correction", "known_error": "As it's run here, 22 levels of single acceptors were 0.12 eV from measured ones on average, or 29% of their mean depth. It gave no value for 2 more, which may be the harder ones. The tests of the method as it's run here weren't blind: the calculation, and our rules for which values count, were refined after results on those cases had been seen, though nothing was fitted to them."}, "values": {"host_band_gap_eV": 2.45, "stable_charges": [1, -1], "transition_levels": [{"charges": "+1/-1", "above_valence_band_eV": 0.68, "below_conduction_band_eV": 1.76}]}}, "DD-RSH-CAM": {"method": {"name": "DD-RSH-CAM supercell at one k-point, with the atoms relaxed from where r²SCAN+rVV10 left them after a search in PBEsol, and corrected for its size, with r²SCAN+rVV10's changes of energy in a larger supercell of 96 atoms", "program": "Our DFT code, after the semilocal runs in VASP 6.6.1, with our own scripts for the search, the relaxations and the size correction", "known_error": "As it's run here, 20 levels of single acceptors were 0.53 eV from measured ones on average, or 122% of their mean depth, and mostly too deep. We count that as a miss. It gave no value for 4 more, which may be the harder ones. The tests of the method as it's run here weren't blind: the calculation, and our rules for which values count, were refined after results on those cases had been seen, though nothing was fitted to them."}, "values": {"host_band_gap_eV": 2.85, "stable_charges": [1, -1], "transition_levels": [{"charges": "+1/-1", "above_valence_band_eV": 0.87, "below_conduction_band_eV": 1.98}]}}}, "agreement": "The functionals r²SCAN+rVV10, HSE06 and DD-RSH-CAM agree that this defect can turn positive (a donor level) or negative (an acceptor level), and that it is stable at a charge of +1 and −1. A level counts here however deep it is, and needn't dope the crystal. Further charges may be stable in r²SCAN+rVV10. The one level that can be compared is (+1/−1): r²SCAN+rVV10, HSE06 and DD-RSH-CAM put it 24%, 28% and 31% of the way up their gaps, and differ by 7% of the gap. These results aren't independent: the hybrids start from r²SCAN+rVV10's structures and spins, or from each other's, and try no other charge, and r²SCAN+rVV10 takes HSE06's band edges.", "formation_energy_from_the_elements_in_mid_gap": {"about": "The guest comes from its element at 0 K, and any atom that it replaces returns to its own, so no compound limits their chemical potentials. The Fermi level is in the middle of HSE06's gap, and each method has its own lowest charge there. The elements have r²SCAN's structures and magnetic orders in each method, but for weak moments and moves worth under 0.05 eV, and any change that r²SCAN found in a larger supercell is added in each. Unless it's noted otherwise, the r²SCAN and rev-vdW-DF2 values are VASP's, shifted by our DFT code's difference from it on single points in r²SCAN. The HSE06 value comes from the same code and supercells as its levels, with no dispersion forces. The rev-vdW-DF2 value comes from single points in VASP on r²SCAN's structures and spins, at each charge within 0.5 eV of the lowest in r²SCAN. HSE06's and rev-vdW-DF2's formation energies haven't been checked against measurements. HSE06's value rests on elemental Y, and a hybrid is poorly suited to a metal with partly filled d bands.", "r²SCAN+rVV10": {"program": "VASP, shifted towards our DFT code", "charge": -1, "energy_eV": -2.87}, "HSE06": {"program": "our DFT code", "charge": -1, "energy_eV": -2.69, "by_charge_with_fermi_level_at_valence_band_top_eV": {"+1": -2.84, "−1": -1.47}}, "rev-vdW-DF2": {"program": "VASP, shifted towards our DFT code", "charge": -1, "energy_eV": -2.43}, "agreement": {"on_the_sign": "they agree", "spread_eV": 0.44, "spread_as_percent_of_the_mean_size": 17}}, "explaining_quantities": {"about": "These are for the first supercell, and the charges that came out stable, except those whose energy is only an estimate. Each functional relaxes from the last one's structure, and stops once it's predicted to gain under 8 meV more (16 in r²SCAN, after its first step), so distances may be a few hundredths of an Å off its own minimum, or still the last one's. One k-point can split bonds that should be equal, by as much as 6% for a soft centre in a narrow gap, and so a splitting of that size doesn't show a real distortion. A guest's move off its site may be false too. Orbitals are Kohn–Sham ones at the supercell's one k-point, which misses the band edges, and count from that functional's own valence-band top with no correction for the cell's charge, so they aren't transition levels. The nearest atoms needn't all be bonded.", "host_band_edges_on_r²SCAN+rVV10's_structure_with_the_mean_potentials_aligned": {"r²SCAN+rVV10": {"valence_band_top_eV": 0.0, "conduction_band_bottom_eV": 1.8}, "HSE06": {"valence_band_top_eV": -0.28, "conduction_band_bottom_eV": 2.09}}, "host_static_permittivity_in_r²SCAN_principal_values": [9.4, 9.4, 10.5], "r²SCAN+rVV10": {"moments_and_shares": "within VASP's atomic spheres", "nearest_atoms_of_the_replaced_atom_Å": {"Se": [2.37, 2.37, 2.37, 2.37]}, "by_charge": {"+1": {"nearest_atoms_Å": {"Se": [2.71, 2.72, 2.86, 2.86, 3.0, 3.01], "Ge": [3.37]}, "guest_off_its_site_Å": 1.89, "largest_move_of_a_host_atom_Å": 0.92, "the_cell's_moment_μB": 0, "highest_filled_orbital": {"eV": 0.09, "percent_on_the_guest": 2}, "lowest_empty_orbital": {"eV": 1.76, "percent_on_the_guest": 4}}, "-1": {"nearest_atoms_Å": {"Se": [2.72, 2.72, 2.72, 2.72]}, "guest_off_its_site_Å": 0.03, "largest_move_of_a_host_atom_Å": 0.4, "the_cell's_moment_μB": 0, "highest_filled_orbital": {"eV": -0.01, "percent_on_the_guest": 2}, "lowest_empty_orbital": {"eV": 2.07, "percent_on_the_guest": 5}}}}, "HSE06": {"moments_and_shares": "Hirshfeld's and Voronoi's, in our DFT code", "nearest_atoms_of_the_replaced_atom_Å": {"Se": [2.36, 2.36, 2.36, 2.36]}, "by_charge": {"+1": {"nearest_atoms_Å": {"Se": [2.69, 2.7, 2.86, 2.86, 3.02, 3.03]}, "guest_off_its_site_Å": 1.89, "largest_move_of_a_host_atom_Å": 0.9, "the_cell's_moment_μB": 0, "highest_filled_orbital": {"eV": 0.07, "percent_on_the_guest": 2}, "lowest_empty_orbital": {"eV": 2.38, "percent_on_the_guest": 4}}, "-1": {"nearest_atoms_Å": {"Se": [2.7, 2.7, 2.7, 2.7]}, "guest_off_its_site_Å": 0.02, "largest_move_of_a_host_atom_Å": 0.4, "the_cell's_moment_μB": 0, "highest_filled_orbital": {"eV": -0.03, "percent_on_the_guest": 2}, "lowest_empty_orbital": {"eV": 2.73, "percent_on_the_guest": 5}}}}, "DD-RSH-CAM": {"moments_and_shares": "Hirshfeld's and Voronoi's, in our DFT code", "nearest_atoms_of_the_replaced_atom_Å": {"Se": [2.36, 2.36, 2.36, 2.36]}, "by_charge": {"+1": {"nearest_atoms_Å": {"Se": [2.69, 2.69, 2.86, 2.86, 3.02, 3.03]}, "guest_off_its_site_Å": 1.89, "largest_move_of_a_host_atom_Å": 0.9, "the_cell's_moment_μB": 0, "highest_filled_orbital": {"eV": 0.08, "percent_on_the_guest": 2}, "lowest_empty_orbital": {"eV": 2.78, "percent_on_the_guest": 3}}, "-1": {"nearest_atoms_Å": {"Se": [2.7, 2.7, 2.7, 2.7]}, "guest_off_its_site_Å": 0.03, "largest_move_of_a_host_atom_Å": 0.39, "the_cell's_moment_μB": 0, "highest_filled_orbital": {"eV": -0.02, "percent_on_the_guest": 2}, "lowest_empty_orbital": {"eV": 3.15, "percent_on_the_guest": 5}}}}}, "structure": {"host": {"relaxed_in": "r²SCAN+rVV10", "relaxed_by": "our DFT code", "cell": {"a": 5.793, "c": 9.642}, "sites": [["Ge", "4a", 0, 0, 0], ["Se", "8d", 0.2477, 0.25, 0.125]], "starting_structure": "a calculated one from the Materials Project"}, "defect_in_r²SCAN+rVV10": {"supercell_vectors_Å": [[-11.586, 0.0, 0.0], [0.0, -11.586, 0.0], [-5.793, -5.793, 9.642]], "the_16_nearest_atoms_from_the_guest_by_charge_Å": {"+1": [["Se", -2.04, 1.67, 0.65], ["Se", 2.07, -1.64, 0.64], ["Se", -1.78, -1.24, -1.86], ["Se", 1.79, 1.25, -1.85], ["Se", -0.95, -0.76, 2.74], ["Se", 0.87, 0.79, 2.78], ["Ge", -3.31, 0.19, -0.6], ["Ge", 3.34, -0.15, -0.6], ["Se", 1.42, -1.48, -4.03], ["Se", -1.43, 1.49, -4.04], ["Se", 1.45, 4.35, 0.71], ["Se", -1.46, -4.36, 0.69], ["Se", -4.41, -1.43, 0.74], ["Se", 4.47, 1.44, 0.73], ["Ge", 0.06, -2.61, 4.09], ["Ge", -0.11, 2.65, 4.13]], "-1": [["Se", -1.72, -1.72, 1.2], ["Se", 1.7, 1.72, 1.23], ["Se", 1.73, -1.7, -1.22], ["Se", -1.7, 1.7, -1.26], ["Ge", 0.18, 2.98, 2.41], ["Ge", -0.21, -3.0, 2.38], ["Ge", 2.98, -0.19, -2.42], ["Ge", -2.98, 0.19, -2.44], ["Se", 1.31, -1.49, 3.44], ["Se", -1.33, 1.46, 3.5], ["Se", 1.48, 1.31, -3.51], ["Se", -1.49, -1.34, -3.52], ["Se", -1.38, 4.33, 1.22], ["Se", -4.36, -1.37, -1.27], ["Se", 1.35, -4.39, 1.22], ["Se", 4.37, 1.37, -1.26]]}}}, "notes": {"on all the methods": ["Charges from +1 to −1 were calculated, in a supercell of 48 atoms whose images lie 11.6 Å apart. There, at one mean-value k-point, away from Γ, VASP relaxed 42 defect structures with PBEsol, and then, with r²SCAN+rVV10, the best at each charge that the defect held. A relaxation stops, often at its first step in the second functional, once it is predicted to gain under 4 meV more in the first or 8 meV in the second (16 after its first step), and that gain is counted. One that runs out of steps may have up to 50 meV left. The size correction (after Kumagai and Oba) uses a static permittivity of 9.4 to 10.5 by axis. Of the structures in PBEsol, 28 began from random distortions, at charges of +1, 0 and −1, and two of these came to no usable end. Where PBEsol left other forms near the best there, the lowest few were relaxed in r²SCAN+rVV10 too. Last, three in PBEsol began from the best structure of a nearby charge. That stage found no clearly lower state that is counted.", "At a charge of −1 at least one starting structure didn't settle, or moved atoms too far out for this cell, and is left out.", "This Y has no valence electron left to give once the defect's charge is −1, so at +1 the further holes are on the host's atoms.", "Only the nearest neighbours are listed, so longer bonds may be left out.", "Every value leaves out spin–orbit coupling, which in r²SCAN+rVV10 narrows the host's gap by 0.06 eV (4%).", "The host was relaxed with its symmetry kept. On a coarser k-mesh that both codes took, VASP's gap with the supercell's PAW files differs from our DFT code's in HSE06 by +0.000 eV (+0.0%), and in DD-RSH-CAM by −0.019 eV (−0.7%).", "DD-RSH-CAM's share of exact exchange comes from the electronic permittivity in r²SCAN, and wasn't made self-consistent. Fitted to the screening in the random-phase approximation on r²SCAN's bands, its inverse range is 1.19 Å⁻¹.", "The search can still miss a lower structure. In 91 settled defects of a random sample, twelve further random starting structures at each charge that they held lowered the least energy at some Fermi level by over 0.1 eV in 11, in r²SCAN's first supercell. The median of those falls was 0.4 eV (17% of the gap), and the largest 1.9 eV. Counting unstable charges too, 27 of 424 states fell by over 0.1 eV. This record's values include no such further random structures.", "To scale any error here, 0.1 eV is 4.2% of this crystal's gap in HSE06. The tests and other runs of ours that the methods' notes cite mostly used earlier builds of the programs."], "on r²SCAN+rVV10": ["Aligned by the mean electrostatic potential, HSE06's valence-band top lies 0.28 eV below r²SCAN+rVV10's, and its conduction-band bottom 0.29 eV above r²SCAN+rVV10's, whose gap is 1.80 eV with the supercell's settings. Unless it is said below, a deep level stays put while those edges move, so its depth changes by that edge's shift.", "With r²SCAN+rVV10, VASP also relaxed the states that are stable or nearly so in a larger supercell, of 96 atoms whose images lie 15.1 Å apart, and corrected them likewise. That changed their energies by −0.07 eV at +1, −0.03 eV at 0, −0.06 eV at 0 with the hole trapped and 0.00 eV at −1. The results include those changes, while the structures and the relaxation that follows a capture are the first cell's. Any other charge takes the change of the nearest one that was repeated without a trapped carrier. Counting from the valence-band top, the first cell alone gave (+1/−1) at 0.55 eV.", "The level (+1/−1) takes more than one electron at once, but there the charge 0 lies 0.02 eV higher with its hole self-trapped (and its self-interaction taken out), so near that a negative U isn't shown.", "At a charge of −1, it has 4 Se at 2.72 Å, where Ge had 4 Se at 2.37 Å. At a charge of +1, it has 6 Se at 2.71 to 3.01 Å, where Ge had 4 Se at 2.37 Å, and lies 1.9 Å off the site, and 2 Se atoms have moved 0.9 Å towards the defect's site, and two Se have formed a bond of 2.39 Å.", "The following capture's numbers are only for information, and aren't settled, since one of its two states is never stable. At a charge of 0 the defect can capture an electron from the conduction-band bottom, which frees 1.82 eV. The atoms then move, by 10.6 amu^½ Å in mass-weighted distance, and give 0.51 eV to phonons, so the emission peaks at 1.31 eV. Of that relaxation, 0.07 eV is the correction for the cell's size, mostly for the ions' polarisation beyond it. The motion and its forces are only those within the cell. By the forces that set off that motion, the phonons' mean energy is 21 meV, and so the Huang–Rhys factor is 25. That makes the band 0.24 eV wide at half its height in the cold, and 0.39 eV at 300 K. The two states' parabolas cross 0.83 eV up, which is the classical barrier to capture without light. Any error in HSE06's gap passes into these energies. This capture is at the level (0/−1), 0.56 eV above the valence-band top and 1.82 eV below the conduction-band bottom. That isn't among the levels above, since the state at a charge of 0 misses being stable by 0.02 eV where it comes nearest. In that state the hole traps itself. It is shared by two Se, which close from 3.72 to 3.16 Å and hold 38% and 30% of its orbital.", "With the Fermi level at the valence-band top, the formation energy is 2.43 eV at a charge of 0. By these runs that charge is never stable.", "The supercell's shape and volume were held, and the strain around this Y reaches its images, so the formation energies may be too high or too low.", "Where Y has a partly filled d shell, its levels are less sure, since r²SCAN misplaces such a shell.", "The chemical potentials rest on energies at 0 K in r²SCAN+rVV10, by our DFT code, of the elements, the host and any competing phases, each relaxed within its symmetry and searched for lower magnetic states in small cells. Those phases were picked from lists of known and predicted crystals by earlier calculations and learned potentials' estimates, so one may have been missed. Unmeasured cells that seem to be only the host with a little of the guest weren't counted.", "The potentials depend on a compound of which our lists have no measured structure. If it isn't really so stable, the defect would usually cost less."], "on HSE06": ["Our DFT code then relaxed the perfect cell and four of the defect's structures in HSE06, on the same lattice but without dispersion forces. The perfect cell's atoms moved by up to 0.02 Å, which gained 0.05 eV, and the defect's structures were given the same moves beforehand. The valence-band top and the gap of 2.44 eV are HSE06's by our DFT code for the crystal's own cell, whose atoms were relaxed likewise, but on a k-mesh and with its symmetry kept. That widened the gap by 0.07 eV.", "At each structure's end our DFT code searched for a lower electronic state, with the net spin free. The atoms were held in that search, so it can miss a state that is lower only once they have moved. For the states that count it found none more than 0.03 eV lower.", "With r²SCAN+rVV10, VASP also relaxed the states that are stable or nearly so in a larger supercell, of 96 atoms whose images lie 15.1 Å apart, and corrected them likewise. That changed their energies by −0.07 eV at +1, −0.06 eV at 0 and 0.00 eV at −1. HSE06 wasn't run in that cell, and its energies at those charges are given the same changes. Any other charge takes the change of the nearest one that was repeated without a trapped carrier. Where its own hole is spread and not trapped, that state takes the change of the one without it.", "As the Fermi level rises through the gap, the defect's charge goes from +1 to −1. (+1/−1) lies 0.68 eV above the valence-band top and 1.76 eV below the conduction-band bottom. It takes more than one electron at once (negative U), and there the charge 0 lies 0.22 eV higher.", "Counting from the valence-band top, the study from r²SCAN+rVV10's energies, in HSE06's gap of 2.38 eV on r²SCAN's structure, has (+1/−1) at 0.58 eV.", "At a charge of −1, it has 4 Se at 2.70 Å, where Ge had 4 Se at 2.36 Å. At a charge of +1, it has 6 Se at 2.69 to 3.03 Å, where Ge had 4 Se at 2.36 Å, and lies 1.9 Å off the site, and 2 Se atoms have moved 0.9 Å towards the defect's site, and two Se have formed a bond of 2.38 Å.", "The defect's own relaxation in HSE06 gained 0.03 eV at +1, 0.10 eV at 0 and 0.01 eV at −1.", "The following capture's numbers are only for information, and aren't settled, since one of its two states isn't counted as stable. At a charge of 0 the defect can capture an electron from the conduction-band bottom, which frees 1.99 eV. The atoms then move, by 10.2 amu^½ Å in mass-weighted distance, and give 0.63 eV to phonons, so the emission peaks at 1.35 eV. Of that relaxation, 0.06 eV is the correction for the cell's size, mostly for the ions' polarisation beyond it. The motion and its forces are only those within the cell. By the forces that set off that motion, the phonons' mean energy is 21 meV, and so the Huang–Rhys factor is 30. That makes the band 0.27 eV wide at half its height in the cold, and 0.44 eV at 300 K. The two states' parabolas cross 0.73 eV up, which is the classical barrier to capture without light. Any error in HSE06's gap passes into these energies. This capture is at the level (0/−1), 0.46 eV above the valence-band top and 1.99 eV below the conduction-band bottom. That isn't among the levels above, since the state at a charge of 0 misses being stable by 0.22 eV where it comes nearest. In that state, with one unpaired electron and 74% of the atoms' spin on two Se, it has 4 Se at 2.69 to 2.82 Å, where Ge had 4 Se at 2.36 Å, and lies 0.5 Å off the site, and one Se atom has moved 0.8 Å away from the defect's site.", "HSE06 often makes so wide a gap too narrow, by a few tenths of an eV or, in the widest, by over 2 eV, so levels may lie further from one edge or both than is given, and one just inside the true gap may be missed."], "on DD-RSH-CAM": ["Our DFT code then relaxed the perfect cell and four of the defect's structures in DD-RSH-CAM, on the same lattice but without dispersion forces. The perfect cell's atoms moved by up to 0.02 Å, which gained 0.07 eV, and the defect's structures were given the same moves beforehand. The valence-band top and the gap of 2.85 eV are DD-RSH-CAM's by our DFT code for the crystal's own cell, whose atoms were relaxed likewise, but on a k-mesh and with its symmetry kept. That widened the gap by 0.09 eV. DD-RSH-CAM's share of exact exchange falls from 100% at short range to 14% at long range, which is the inverse of the crystal's electronic permittivity, and is half way between at 0.4 Å.", "At each structure's end our DFT code searched for a lower electronic state, with the net spin free. The atoms were held in that search, so it can miss a state that is lower only once they have moved. For the states that count it found none more than 0.03 eV lower.", "With r²SCAN+rVV10, VASP also relaxed the states that are stable or nearly so in a larger supercell, of 96 atoms whose images lie 15.1 Å apart, and corrected them likewise. That changed their energies by −0.07 eV at +1, −0.06 eV at 0 and 0.00 eV at −1. DD-RSH-CAM wasn't run in that cell, and its energies at those charges are given the same changes. Any other charge takes the change of the nearest one that was repeated without a trapped carrier. Where its own hole is spread and not trapped, that state takes the change of the one without it.", "As the Fermi level rises through the gap, the defect's charge goes from +1 to −1. (+1/−1) lies 0.87 eV above the valence-band top and 1.98 eV below the conduction-band bottom. It takes more than one electron at once (negative U), and there the charge 0 lies 0.23 eV higher.", "Counting from the valence-band top, the study from r²SCAN+rVV10's energies, in HSE06's gap of 2.4 eV, has (+1/−1) at 0.58 eV. That puts (+1/−1) 1.80 eV below HSE06's conduction-band bottom.", "At a charge of −1, it has 4 Se at 2.70 Å, where Ge had 4 Se at 2.36 Å. At a charge of +1, it has 6 Se at 2.69 to 3.03 Å, where Ge had 4 Se at 2.36 Å, and lies 1.9 Å off the site, and 2 Se atoms have moved 0.9 Å towards the defect's site, and two Se have formed a bond of 2.37 Å.", "The defect's own relaxation in DD-RSH-CAM gained 0.02 eV at +1, 0.10 eV at 0 and 0.01 eV at −1.", "The following capture's numbers are only for information, and aren't settled, since one of its two states isn't counted as stable. At a charge of 0 the defect can capture an electron from the conduction-band bottom, which frees 2.21 eV. The atoms then move, by 10.1 amu^½ Å in mass-weighted distance, and give 0.64 eV to phonons, so the emission peaks at 1.57 eV. Of that relaxation, 0.06 eV is the correction for the cell's size, mostly for the ions' polarisation beyond it. The motion and its forces are only those within the cell. By the forces that set off that motion, the phonons' mean energy is 21 meV, and so the Huang–Rhys factor is 30. That makes the band 0.28 eV wide at half its height in the cold, and 0.44 eV at 300 K. The two states' parabolas cross 0.96 eV up, which is the classical barrier to capture without light. Any error in DD-RSH-CAM's gap passes into these energies. This capture is at the level (0/−1), 0.64 eV above the valence-band top and 2.21 eV below the conduction-band bottom. That isn't among the levels above, since the state at a charge of 0 misses being stable by 0.23 eV where it comes nearest. In that state, with one unpaired electron and 76% of the atoms' spin on two Se, it has 4 Se at 2.68 to 2.81 Å, where Ge had 4 Se at 2.36 Å, and lies 0.5 Å off the site, and one Se atom has moved 0.8 Å away from the defect's site."]}, "run_times": ["HSE06 single point, with a search for lower states, in our DFT code, 2 runs (48 atoms): 127 to 182 s each on 8 vCPUs (AMD EPYC, Intel Xeon).", "HSE06 relaxation, with a search for lower states, in our DFT code, 5 runs (48 atoms): 115 to 782 s each on 8 vCPUs (AMD EPYC, Intel Xeon).", "HSE06 band edges of the host in our DFT code (6 atoms): 10 s on 16 vCPUs (AMD EPYC).", "HSE06 relaxation of the host's own cell in our DFT code (6 atoms): 11 s on 8 vCPUs (AMD EPYC).", "HSE06 band edges of the host in our DFT code (6 atoms): 81 s on 8 vCPUs (Intel Xeon).", "DD-RSH-CAM single point, with a search for lower states, in our DFT code, 2 runs (48 atoms): 169 to 235 s each on 8 vCPUs (AMD EPYC).", "DD-RSH-CAM relaxation, with a search for lower states, in our DFT code, 5 runs (48 atoms): 191 to 973 s each on 8 vCPUs (AMD EPYC, Intel Xeon).", "DD-RSH-CAM band edges of the host in our DFT code (6 atoms): 13 s on 16 vCPUs (AMD EPYC).", "DD-RSH-CAM relaxation of the host's own cell in our DFT code (6 atoms): 17 s on 8 vCPUs (AMD EPYC).", "DD-RSH-CAM band edges of the host in our DFT code (6 atoms): 32 s on 8 vCPUs (Intel Xeon).", "HSE06 single point of a reference in our DFT code, 2 runs (2 atoms): 16 to 20 s each on 8 vCPUs (AMD EPYC).", "r²SCAN+rVV10 single point, with a search for lower states, in our DFT code, 3 runs (48 atoms): 49 to 70 s each on 8 vCPUs (AMD EPYC, Intel Xeon).", "r²SCAN+rVV10 single point of a reference in our DFT code, 2 runs (2 atoms): 3 to 9 s each on 8 vCPUs (AMD EPYC)."]}